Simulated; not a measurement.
{"material": "Zr(0001) on TeO₂(101) (paratellurite structure)", "family": "metal films on ceramics with which they would react", "design": {"metal": "Zr(0001)", "substrate": "TeO2(101)"}, "interface": "Zr(0001) on TeO₂(101) (paratellurite structure)", "metal_structure": "hcp", "model": "A clean film on a clean face, at 0 K. It is strained to a common cell with at least six of its atoms to a layer, and never to a smaller one or a multiple of that, even where the two lattices match, so it usually meets the face at many different sites. The work of adhesion is the work to part them, or twice the metal's surface energy if that is less. The contact angle follows from it by the Young–Dupré equation.", "method": "r²SCAN+rVV10 with PAW at 450 eV, in the DFT code. The learned potential PET-MAD searched for the face's reconstruction and the film's placing, and DFT relaxed the lowest that it found, with the ceramic's lower half held and the film's outer layers rigid. There is no dipole correction. Each material's crystal and surface energy, and an insulator's band edges, were calculated once beforehand, and aren't among this design's timed runs.", "check_against_measurements": {"summary": "This method failed its check. On 45 pairs that would react, changes in the work of adhesion were 1.3 J/m² from those of liquid drops, mostly read at second hand, where 0.45 was allowed and predicting none gives 0.94. Under half of the large changes had the right sign. The drops' works were divided by 0.78, for temperature. A real drop lies on the products of its reaction, while this film lies on the unreacted crystal. The angle was not scored, and the height and any barrier are unchecked.", "properties": {}}, "caution": "Some of these results are doubtful; see the notes after them.", "work_of_adhesion_J_per_m2": 3.9, "work_to_part_J_per_m2": 6.45, "work_to_part_before_sides_relax_J_per_m2": 16.21, "work_to_part_by_PET_MAD_J_per_m2": 5.98, "given_back_as_sides_relax_J_per_m2": {"film": 1.18, "ceramic": 8.57}, "contact_angle_degrees": 0, "metal_surface_energy_J_per_m2": 1.95, "ceramic_surface_energy_mean_of_both_faces_J_per_m2": 0.53, "first_layer_above_highest_ceramic_atom_angstrom": -0.74, "first_layer_to_nearest_ceramic_atom": {"Zr–Te": {"least_angstrom": 2.76, "mean_angstrom": 3.05, "film_atoms": 14, "film_atoms_near_the_least": 12, "near_means_within_angstrom": 0.35}, "Zr–O": {"least_angstrom": 1.88, "mean_angstrom": 2.05, "film_atoms": 14, "film_atoms_near_the_least": 13, "near_means_within_angstrom": 0.35}}, "in_the_top_angstrom_of_a_cell_of_the_bare_face": "3 O and 2 Te", "area_angstrom2": 129.4, "film_principal_strains": [0.0529, -0.0307], "angle_as_laid_between_film_shortest_in_plane_bond_and_face_shortest_repeat_degrees": 11.8, "k_mesh": [3, 2, 1], "electron_barrier_with_HSE06_edges_eV": 2.01, "ceramic_HSE06_gap_on_its_mesh_eV": 4.25, "barrier_range_over_the_middle_atoms_eV": 1.91, "barrier_definition": "The bulk's HSE06 conduction edge, lined up on the electrostatic potential at the slab's middle atoms, less the slab's r²SCAN+rVV10 Fermi level. The range is the span of those atoms' line-ups. That span is between single sites of a thin, relaxed slab, and isn't the mean's error. In 173 test designs the innermost atoms alone moved the mean by at most about 0.25 eV.", "bulk_HSE06_and_r2SCAN_edges_seconds_on_16_CPUs": 32, "crystals": ["TeO₂ is indexed in P41212, with a = 4.788 Å, c = 7.630 Å, as DFT relaxed it. It started from the Crystallography Open Database's entry 1530871, which PET-MAD relaxed first."], "structure_relaxed_by_PET_MAD": {"cell_angstrom": [[-9.008, 0.0, 0.0], [0.0, -14.363, 0.0], [0.0, 0.0, 32.934]], "elements": ["Te", "Te", "Te", "O", "O", "O", "O", "O", "O", "O", "O", "O", "Te", "Te", "Te", "O", "O", "O", "O", "O", "O", "Te", "Te", "Te", "O", "O", "O", "O", "O", "O", "O", "O", "O", "Te", "Te", "Te", "Te", "Te", "Te", "O", "O", "O", "O", "O", "O", "O", "O", "O", "Te", "Te", "Te", "O", "O", "O", "O", "O", "O", "Te", "Te", "Te", "O", "O", "O", "O", "O", "O", "O", "O", "O", "Te", "Te", "Te", "Te", "Te", "Te", "O", "O", "O", "O", "O", "O", "O", "O", "O", "Te", "Te", "Te", "O", "O", "O", "O", "O", "O", "Te", "Te", "Te", "O", "O", "O", "O", "O", "O", "O", "O", "O", "Te", "Te", "Te", "Zr", "Zr", "Zr", "Zr", "Zr", "Zr", "Zr", "Zr", "Zr", "Zr", "Zr", "Zr", "Zr", "Zr", "Zr", "Zr", "Zr", "Zr", "Zr", "Zr", "Zr", "Zr", "Zr", "Zr", "Zr", "Zr", "Zr", "Zr", "Zr", "Zr", "Zr", "Zr", "Zr", "Zr", "Zr", "Zr", "Zr", "Zr", "Zr", "Zr", "Zr", "Zr", "Zr", "Zr", "Zr", "Zr", "Zr", "Zr", "Zr", "Zr", "Zr", "Zr", "Zr", "Zr", "Zr", "Zr"], "positions_angstrom": [[-6.805, -9.536, 5.586], [-6.805, -4.748, 5.586], [-6.805, -14.324, 5.586], [-8.862, -5.512, 5.708], [-8.862, -0.725, 5.708], [-8.862, -10.3, 5.708], [-5.053, -8.702, 5.5], [-5.053, -3.915, 5.5], [-5.053, -13.49, 5.5], [-2.329, -8.874, 5.995], [-2.329, -4.086, 5.995], [-2.329, -13.661, 5.995], [-3.59, -7.512, 6.303], [-3.59, -2.725, 6.303], [-3.59, -12.3, 6.303], [-7.541, -8.177, 6.652], [-7.541, -3.389, 6.652], [-7.541, -12.964, 6.652], [-6.134, -5.863, 7.036], [-6.134, -1.076, 7.036], [-6.134, -10.651, 7.036], [-0.887, -4.992, 7.188], [-0.887, -0.204, 7.188], [-0.887, -9.779, 7.188], [-2.133, -6.391, 7.422], [-2.133, -1.604, 7.422], [-2.133, -11.179, 7.422], [-8.699, -6.436, 8.345], [-8.699, -1.649, 8.345], [-8.699, -11.224, 8.345], [-4.24, -7.904, 8.042], [-4.24, -3.116, 8.042], [-4.24, -12.692, 8.042], [-6.954, -7.071, 8.329], [-6.954, -2.284, 8.329], [-6.954, -11.859, 8.329], [-3.885, -9.474, 9.475], [-3.885, -4.686, 9.475], [-3.885, -14.261, 9.475], [-6.538, -5.468, 9.624], [-6.538, -0.68, 9.624], [-6.538, -10.256, 9.624], [-2.103, -8.919, 9.65], [-2.103, -4.131, 9.65], [-2.103, -13.707, 9.65], [-8.51, -8.469, 10.205], [-8.51, -3.682, 10.205], [-8.51, -13.257, 10.205], [-0.969, -7.296, 10.493], [-0.969, -2.509, 10.493], [-0.969, -12.084, 10.493], [-4.771, -8.334, 10.691], [-4.771, -3.546, 10.691], [-4.771, -13.122, 10.691], [-3.407, -5.973, 11.095], [-3.447, -1.157, 11.089], [-3.468, -10.722, 11.12], [-7.215, -4.959, 11.326], [-7.219, -0.153, 11.324], [-7.183, -9.67, 11.355], [-8.708, -6.064, 11.607], [-8.747, -1.22, 11.607], [-8.692, -10.827, 11.569], [-6.16, -6.576, 12.083], [-6.197, -1.803, 12.059], [-6.253, -11.457, 12.084], [-1.631, -7.899, 12.198], [-1.654, -3.132, 12.174], [-1.435, -12.756, 12.243], [-4.351, -7.015, 12.341], [-4.389, -2.238, 12.327], [-4.424, -11.84, 12.315], [-1.143, -9.572, 13.263], [-0.917, -4.211, 13.799], [-1.024, -14.266, 13.847], [-4.224, -5.289, 13.56], [-4.28, -0.465, 13.509], [-4.585, -10.028, 13.531], [-8.428, -8.972, 13.505], [-8.687, -2.869, 14.069], [-8.342, -13.301, 14.148], [-9.007, -9.754, 18.417], [-5.24, -3.082, 15.126], [-5.154, -12.658, 15.166], [-5.942, -8.518, 17.009], [-8.177, -1.714, 16.427], [-7.9, -11.563, 14.949], [-2.306, -8.669, 14.664], [-2.489, -3.429, 14.712], [-2.436, -13.269, 14.745], [-0.408, -4.994, 15.828], [-0.742, -0.658, 15.75], [-0.651, -10.96, 14.958], [-4.096, -4.472, 15.284], [-4.113, 0.16, 15.262], [-3.747, -9.886, 15.247], [-7.184, -4.112, 18.132], [-5.354, -0.964, 18.678], [-6.806, -10.348, 19.728], [-5.0, -5.618, 18.805], [-4.288, 1.238, 19.937], [-3.928, -9.478, 19.932], [-8.527, -6.302, 18.792], [-8.543, -2.615, 19.99], [-7.908, -12.052, 16.818], [-2.327, -7.304, 17.559], [-2.464, -2.603, 17.841], [-2.439, -11.759, 17.58], [-12.691, -15.367, 19.97], [-18.452, -15.3, 19.355], [-15.347, -13.907, 19.806], [-12.682, -18.878, 19.72], [-9.13, -18.746, 17.523], [-15.587, -16.833, 19.225], [-13.494, -21.921, 19.46], [-10.212, -20.781, 19.993], [-15.852, -19.869, 19.706], [-13.9, -25.561, 19.349], [-10.801, -23.951, 19.496], [-16.786, -22.835, 19.375], [-11.064, -27.191, 20.141], [-17.298, -26.008, 18.725], [-14.391, -15.603, 22.431], [-10.838, -14.74, 22.382], [-17.08, -13.562, 22.121], [-14.659, -18.581, 22.246], [-11.556, -17.702, 22.354], [-17.314, -16.755, 21.994], [-15.372, -21.79, 22.254], [-12.272, -20.765, 22.26], [-17.952, -19.747, 22.481], [-15.953, -25.011, 21.886], [-12.842, -23.956, 22.082], [-9.535, -22.796, 22.198], [-13.534, -27.103, 22.156], [-10.192, -25.664, 22.354], [-12.362, -15.892, 24.865], [-18.153, -14.866, 24.865], [-14.936, -13.84, 24.865], [-13.006, -18.969, 24.865], [-9.789, -17.943, 24.865], [-15.58, -16.918, 24.865], [-13.649, -22.047, 24.865], [-10.432, -21.021, 24.865], [-16.223, -19.995, 24.865], [-14.293, -25.125, 24.865], [-11.076, -24.099, 24.865], [-16.866, -23.073, 24.865], [-11.719, -27.177, 24.865], [-17.51, -26.151, 24.865], [-14.293, -15.55, 27.434], [-11.076, -14.524, 27.434], [-16.866, -13.498, 27.434], [-14.936, -18.627, 27.434], [-11.719, -17.602, 27.434], [-17.51, -16.576, 27.434], [-15.58, -21.705, 27.434], [-12.363, -20.679, 27.434], [-18.153, -19.653, 27.434], [-16.223, -24.783, 27.434], [-13.006, -23.757, 27.434], [-9.789, -22.731, 27.434], [-13.649, -26.835, 27.434], [-10.432, -25.809, 27.434]]}, "structure_relaxed_by_DFT": {"cell_angstrom": [[-9.008, 0.0, 0.0], [0.0, -14.363, 0.0], [0.0, 0.0, 32.934]], "elements": ["Te", "Te", "Te", "O", "O", "O", "O", "O", "O", "O", "O", "O", "Te", "Te", "Te", "O", "O", "O", "O", "O", "O", "Te", "Te", "Te", "O", "O", "O", "O", "O", "O", "O", "O", "O", "Te", "Te", "Te", "Te", "Te", "Te", "O", "O", "O", "O", "O", "O", "O", "O", "O", "Te", "Te", "Te", "O", "O", "O", "O", "O", "O", "Te", "Te", "Te", "O", "O", "O", "O", "O", "O", "O", "O", "O", "Te", "Te", "Te", "Te", "Te", "Te", "O", "O", "O", "O", "O", "O", "O", "O", "O", "Te", "Te", "Te", "O", "O", "O", "O", "O", "O", "Te", "Te", "Te", "O", "O", "O", "O", "O", "O", "O", "O", "O", "Te", "Te", "Te", "Zr", "Zr", "Zr", "Zr", "Zr", "Zr", "Zr", "Zr", "Zr", "Zr", "Zr", "Zr", "Zr", "Zr", "Zr", "Zr", "Zr", "Zr", "Zr", "Zr", "Zr", "Zr", "Zr", "Zr", "Zr", "Zr", "Zr", "Zr", "Zr", "Zr", "Zr", "Zr", "Zr", "Zr", "Zr", "Zr", "Zr", "Zr", "Zr", "Zr", "Zr", "Zr", "Zr", "Zr", "Zr", "Zr", "Zr", "Zr", "Zr", "Zr", "Zr", "Zr", "Zr", "Zr", "Zr", "Zr"], "positions_angstrom": [[-6.805, -9.536, 5.586], [-6.805, -4.748, 5.586], [-6.805, -14.324, 5.586], [-8.862, -5.512, 5.708], [-8.862, -0.725, 5.708], [-8.862, -10.3, 5.708], [-5.053, -8.702, 5.5], [-5.053, -3.915, 5.5], [-5.053, -13.49, 5.5], [-2.329, -8.874, 5.995], [-2.329, -4.086, 5.995], [-2.329, -13.661, 5.995], [-3.59, -7.512, 6.303], [-3.59, -2.725, 6.303], [-3.59, -12.3, 6.303], [-7.541, -8.177, 6.652], [-7.541, -3.389, 6.652], [-7.541, -12.964, 6.652], [-6.134, -5.863, 7.036], [-6.134, -1.076, 7.036], [-6.134, -10.651, 7.036], [-0.887, -4.992, 7.188], [-0.887, -0.204, 7.188], [-0.887, -9.779, 7.188], [-2.133, -6.391, 7.422], [-2.133, -1.604, 7.422], [-2.133, -11.179, 7.422], [-8.699, -6.436, 8.345], [-8.699, -1.649, 8.345], [-8.699, -11.224, 8.345], [-4.24, -7.904, 8.042], [-4.24, -3.116, 8.042], [-4.24, -12.692, 8.042], [-6.954, -7.071, 8.329], [-6.954, -2.284, 8.329], [-6.954, -11.859, 8.329], [-3.885, -9.474, 9.475], [-3.885, -4.686, 9.475], [-3.885, -14.261, 9.475], [-6.538, -5.468, 9.624], [-6.538, -0.68, 9.624], [-6.538, -10.256, 9.624], [-2.103, -8.919, 9.65], [-2.103, -4.131, 9.65], [-2.103, -13.707, 9.65], [-8.51, -8.469, 10.205], [-8.51, -3.682, 10.205], [-8.51, -13.257, 10.205], [-0.969, -7.296, 10.493], [-0.969, -2.509, 10.493], [-0.969, -12.084, 10.493], [-4.771, -8.334, 10.691], [-4.771, -3.546, 10.691], [-4.771, -13.122, 10.691], [-3.456, -5.941, 11.113], [-3.487, -1.156, 11.094], [-3.444, -10.743, 11.032], [-7.241, -4.986, 11.313], [-7.24, -0.19, 11.325], [-7.185, -9.702, 11.32], [-8.77, -6.041, 11.578], [-8.762, -1.254, 11.585], [-8.679, -10.839, 11.586], [-6.277, -6.701, 11.973], [-6.276, -1.915, 12.01], [-6.208, -11.423, 12.031], [-1.528, -7.914, 12.233], [-1.516, -3.074, 12.272], [-1.578, -12.678, 12.171], [-4.452, -7.024, 12.286], [-4.454, -2.228, 12.308], [-4.37, -11.8, 12.286], [-1.262, -9.624, 13.25], [-0.761, -4.058, 13.917], [-1.09, -13.649, 14.124], [-4.698, -5.253, 13.44], [-4.62, -0.391, 13.426], [-4.429, -9.93, 13.343], [-8.583, -9.279, 13.852], [-9.236, -2.606, 15.013], [-7.993, -13.549, 14.032], [-9.241, -9.499, 18.553], [-5.151, -3.02, 15.026], [-5.62, -12.555, 14.935], [-6.403, -8.693, 17.498], [-8.394, -0.247, 17.227], [-7.615, -11.726, 14.48], [-2.162, -8.839, 14.767], [-2.528, -3.944, 14.627], [-2.979, -12.996, 14.707], [-0.209, -5.1, 15.707], [-0.951, 0.388, 16.065], [-0.646, -11.766, 14.48], [-4.3, -4.607, 15.154], [-4.5, 0.32, 15.139], [-4.103, -9.172, 15.092], [-7.196, -3.576, 17.8], [-5.639, -0.617, 18.609], [-7.122, -11.444, 19.365], [-5.478, -5.489, 18.718], [-4.61, 1.498, 19.809], [-4.102, -9.249, 19.909], [-9.258, -4.953, 18.588], [-8.661, -2.612, 20.046], [-7.836, -11.627, 16.388], [-2.712, -7.255, 17.517], [-2.645, -2.53, 17.959], [-2.703, -11.446, 17.454], [-12.962, -15.031, 19.846], [-18.71, -15.265, 19.628], [-15.768, -13.527, 19.603], [-13.268, -18.598, 19.684], [-9.0, -18.001, 16.873], [-15.766, -16.574, 19.226], [-13.911, -21.695, 19.542], [-10.552, -20.371, 19.682], [-16.39, -19.562, 19.438], [-14.084, -25.198, 19.188], [-11.035, -23.741, 19.614], [-17.146, -22.639, 19.842], [-11.284, -26.948, 20.078], [-17.788, -25.702, 18.06], [-14.48, -15.664, 22.321], [-11.224, -14.577, 22.341], [-17.244, -13.649, 22.224], [-14.967, -18.655, 22.267], [-11.795, -17.561, 22.262], [-17.486, -16.825, 22.072], [-15.557, -21.689, 22.227], [-12.481, -20.595, 22.162], [-18.142, -19.818, 22.377], [-16.347, -25.159, 21.595], [-13.218, -23.864, 22.02], [-10.068, -22.629, 22.25], [-13.837, -27.047, 22.012], [-10.484, -25.562, 22.299], [-12.614, -15.804, 24.795], [-18.405, -14.778, 24.795], [-15.188, -13.752, 24.795], [-13.257, -18.881, 24.795], [-10.04, -17.855, 24.795], [-15.831, -16.83, 24.795], [-13.901, -21.959, 24.795], [-10.684, -20.933, 24.795], [-16.474, -19.907, 24.795], [-14.544, -25.037, 24.795], [-11.327, -24.011, 24.795], [-17.118, -22.985, 24.795], [-11.971, -27.089, 24.795], [-17.761, -26.063, 24.795], [-14.544, -15.462, 27.364], [-11.327, -14.436, 27.364], [-17.118, -13.41, 27.364], [-15.188, -18.539, 27.364], [-11.971, -17.514, 27.364], [-17.761, -16.488, 27.364], [-15.831, -21.617, 27.364], [-12.614, -20.591, 27.364], [-18.405, -19.565, 27.364], [-16.474, -24.695, 27.364], [-13.258, -23.669, 27.364], [-10.04, -22.643, 27.364], [-13.901, -26.747, 27.364], [-10.684, -25.721, 27.364]]}, "work_of_adhesion_is_capped": "The calculated work to part is larger than the metal's own work of cohesion, so the work of adhesion is the latter. The work to part is the interface's, and a margin of under about 0.1 J/m² doesn't settle which would break first.", "notes_on_the_results": {"warnings": ["This interface has reacted: the film has pulled 9 O and 4 Te out of place, breaking each one's shortest bond to the ceramic. So these works are not those of an intact interface.", "The first layer's atoms have moved sideways against one another by 0.5 Å in rms, so that layer has turned or rearranged under the rest of the film, and the results are for that structure. In PET-MAD this placing takes 5.98 J/m² to part, against a median of 5.08 for all 16.", "The first layer has been pulled out of shape. For 1 of its 14 Zr, the nearest atom of the film's other layers is 5.36 Å away, against 3.15 Å as it was laid. Parting the film just behind that layer wasn't calculated.", "The ceramic's top, from which the height is taken, is at its highest O, and 3.73 Å above the bare face's. Of the atoms in its outer 1 Å, 12 of 12 O have risen by 0.29 to 4.16 Å, 5 of 8 Te have risen by 1.23 to 2.87 Å and 3 of 8 Te have sunk by 0.36 to 0.42 Å.", "Relaxed from where they part, the two sides would give 8.04 J/m². The work to part is less, since a side lies lower when it's relaxed as it was first made.", "The ceramic itself would cleave for less than the work of adhesion, at 1.06 J/m².", "In every placing that PET-MAD tried, some atom left its layer, so this interface is not abrupt.", "By PET-MAD's energies of known phases, these two would react, by 2.19 eV an atom. This is their contact before any new phase has grown."]}, "run_times": ["search of a film's placings with PET-MAD (164 atoms): 394 s on 16 vCPUs (AMD EPYC).", "r²SCAN+rVV10 relaxation of a slab, 13 runs (56 to 164 atoms): 81 to 5,014 s each on 16 vCPUs (Intel Xeon).", "r²SCAN+rVV10 levels of a slab (164 atoms): 111 s on 16 vCPUs (Intel Xeon)."]}